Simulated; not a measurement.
{"formula": "ZrFe6Ge6", "space_group": "P6/mmm", "property": "shifts of the vibrations at Γ with pressure", "method": {"name": "harmonic modes at Γ, from force constants by displacements in r²SCAN, in cells with 2% less and more volume, with the shape and atoms relaxed, in the same magnetic order", "program": "The DFT code, with our own scripts for the modes and their slopes", "known_error": "In our only test on a metal, Sb, the slope was nearly twice the measured one, while in 14 insulators without moments, half of 62 measured slopes, all under 10 cm⁻¹ per GPa, were met within 0.4."}, "notes": ["A Grüneisen parameter is −d ln ν/d ln V, and a slope is that times the frequency over the bulk modulus, both at zero pressure and 0 K.", "In our tests, two codes' Grüneisen parameters differed by up to 0.15 for lines above 170 cm⁻¹, and mostly by up to 0.4 for those from 90 to 150, and none under 90 was compared. For a line near 90 cm⁻¹ that pressure softens fast, they were −5.9 and −4.4.", "In our tests on 20 non-magnetic metals in r²SCAN, 1.5 times the k-points along each axis changed the highest line's Grüneisen parameter by 3% or less in 18, and by 10 and 14% in the other two.", "The k-points can move a metal's low modes far: in our tests a denser mesh raised one by half in one metal, and made a large imaginary one real in another.", "The remaining notes are on the crystal's structure and ground state.", "r²SCAN can give a metal moments that are too large, or that the real one lacks, and can choose the wrong order."], "caution": "Some of these results are doubtful; see the notes after them.", "structure": {"cell": {"a": 5.071, "c": 8.113}, "sites": [["Zr", "1a", 0, 0, 0], ["Fe", "6i", 0.5, 0, 0.2504], ["Ge", "2c", "1/3", "2/3", 0], ["Ge", "2d", "1/3", "2/3", 0.5], ["Ge", "2e", 0, 0, 0.339]], "relaxed_in": "r²SCAN", "starting_structure": "a calculated one from the Materials Project"}, "values": {"highest_mode_slope_cm-1_per_GPa": 5.1, "highest_mode_gruneisen_parameter": 2.27, "least_gruneisen_parameter_of_modes_from_50_cm-1": 0.67, "modes": [{"frequency_cm-1": 101, "symmetry": "E1u", "allowed_in": "infrared", "gruneisen_parameter": 1.9, "slope_cm-1_per_GPa": 1.3, "kinetic_energy_and_motion": "Ge 77%, Zr 22%"}, {"frequency_cm-1": 119, "symmetry": "E1g", "allowed_in": "Raman", "gruneisen_parameter": 1.1, "slope_cm-1_per_GPa": 0.9, "kinetic_energy_and_motion": "Fe 55%, Ge 45%"}, {"frequency_cm-1": 127, "symmetry": "A2u", "allowed_in": "infrared", "gruneisen_parameter": 1.4, "slope_cm-1_per_GPa": 1.2, "kinetic_energy_and_motion": "Ge 50%, Zr 38%"}, {"frequency_cm-1": 134, "symmetry": "E2g", "allowed_in": "Raman", "gruneisen_parameter": 1.6, "slope_cm-1_per_GPa": 1.5, "kinetic_energy_and_motion": "Ge 85%, Fe 15%; stretches Ge–Ge"}, {"frequency_cm-1": 139, "symmetry": "E1u", "allowed_in": "infrared", "gruneisen_parameter": 1.5, "slope_cm-1_per_GPa": 1.5, "kinetic_energy_and_motion": "Ge 80%, Fe 16%"}, {"frequency_cm-1": 167, "symmetry": "E2g", "allowed_in": "Raman", "gruneisen_parameter": 1.8, "slope_cm-1_per_GPa": 2.1, "kinetic_energy_and_motion": "Ge 98%; stretches Ge–Ge"}, {"frequency_cm-1": 174, "symmetry": "E1g", "allowed_in": "Raman", "gruneisen_parameter": 1.88, "slope_cm-1_per_GPa": 2.3, "kinetic_energy_and_motion": "Fe 56%, Ge 44%; stretches Fe–Ge"}, {"frequency_cm-1": 181, "symmetry": "E1u", "allowed_in": "infrared", "gruneisen_parameter": 1.89, "slope_cm-1_per_GPa": 2.4, "kinetic_energy_and_motion": "Fe 56%, Ge 34%; stretches Fe–Ge"}, {"frequency_cm-1": 190, "symmetry": "A2u", "allowed_in": "infrared", "gruneisen_parameter": 0.67, "slope_cm-1_per_GPa": 0.9, "kinetic_energy_and_motion": "Zr 52%, Ge 48%"}, {"frequency_cm-1": 193, "symmetry": "E1u", "allowed_in": "infrared", "gruneisen_parameter": 2.0, "slope_cm-1_per_GPa": 2.7, "kinetic_energy_and_motion": "Zr 51%, Ge 43%"}, {"frequency_cm-1": 193, "symmetry": "B2g", "allowed_in": "neither Raman nor infrared", "gruneisen_parameter": 0.95, "slope_cm-1_per_GPa": 1.3, "kinetic_energy_and_motion": "Fe 100%"}, {"frequency_cm-1": 199, "symmetry": "B1g", "allowed_in": "neither Raman nor infrared", "gruneisen_parameter": 1.48, "slope_cm-1_per_GPa": 2.0, "kinetic_energy_and_motion": "Ge 71%, Fe 29%"}, {"frequency_cm-1": 206, "symmetry": "B1u", "allowed_in": "neither Raman nor infrared", "gruneisen_parameter": 0.97, "slope_cm-1_per_GPa": 1.4, "kinetic_energy_and_motion": "Fe 100%"}, {"frequency_cm-1": 215, "symmetry": "A1g", "allowed_in": "Raman", "gruneisen_parameter": 2.18, "slope_cm-1_per_GPa": 3.3, "kinetic_energy_and_motion": "Ge 83%, Fe 17%; stretches Ge–Ge"}, {"frequency_cm-1": 220, "symmetry": "B1g", "allowed_in": "neither Raman nor infrared", "gruneisen_parameter": 1.78, "slope_cm-1_per_GPa": 2.7, "kinetic_energy_and_motion": "Ge 100%; stretches Fe–Ge"}, {"frequency_cm-1": 235, "symmetry": "A2u", "allowed_in": "infrared", "gruneisen_parameter": 1.53, "slope_cm-1_per_GPa": 2.5, "kinetic_energy_and_motion": "Ge 100%; stretches Fe–Ge"}, {"frequency_cm-1": 238, "symmetry": "A1g", "allowed_in": "Raman", "gruneisen_parameter": 1.77, "slope_cm-1_per_GPa": 2.9, "kinetic_energy_and_motion": "Fe 83%, Ge 17%; stretches Fe–Ge"}, {"frequency_cm-1": 241, "symmetry": "E2u", "allowed_in": "neither Raman nor infrared", "gruneisen_parameter": 1.44, "slope_cm-1_per_GPa": 2.4, "kinetic_energy_and_motion": "Fe 100%; stretches Fe–Ge"}, {"frequency_cm-1": 250, "symmetry": "E1g", "allowed_in": "Raman", "gruneisen_parameter": 2.06, "slope_cm-1_per_GPa": 3.6, "kinetic_energy_and_motion": "Fe 90%; stretches Fe–Ge"}, {"frequency_cm-1": 255, "symmetry": "E1u", "allowed_in": "infrared", "gruneisen_parameter": 2.17, "slope_cm-1_per_GPa": 3.9, "kinetic_energy_and_motion": "Fe 83%; stretches Fe–Ge"}, {"frequency_cm-1": 285, "symmetry": "E2g", "allowed_in": "Raman", "gruneisen_parameter": 1.49, "slope_cm-1_per_GPa": 3.0, "kinetic_energy_and_motion": "Fe 83%, Ge 17%; stretches Fe–Ge"}, {"frequency_cm-1": 291, "symmetry": "B2u", "allowed_in": "neither Raman nor infrared", "gruneisen_parameter": 2.5, "slope_cm-1_per_GPa": 5.1, "kinetic_energy_and_motion": "Fe 100%"}, {"frequency_cm-1": 314, "symmetry": "A2u", "allowed_in": "infrared", "gruneisen_parameter": 1.77, "slope_cm-1_per_GPa": 3.9, "kinetic_energy_and_motion": "Ge 51%, Fe 49%; stretches Fe–Ge"}, {"frequency_cm-1": 323, "symmetry": "B1g", "allowed_in": "neither Raman nor infrared", "gruneisen_parameter": 2.27, "slope_cm-1_per_GPa": 5.1, "kinetic_energy_and_motion": "Fe 70%, Ge 30%; stretches Fe–Ge"}], "bulk_modulus_GPa": 143, "percent_change_of_axes_for_1_percent_of_volume": {"a": 0.35, "c": 0.29}}, "ground_state": {"method": "r²SCAN", "program": "dft", "energy_above_hull_meV_per_atom": 0, "magnetic_order": "antiferromagnetic"}, "notes_on_the_results": {"notes": ["If it's really a metal, free electrons largely hide the infrared lines.", "A separate calculation of its harmonic spectrum, by frozen waves, found no imaginary mode at its own wavevectors."]}, "run_times": {"this_property": ["r²SCAN relaxation in a fixed cell, 5 runs (13 atoms, 600 k-points, spin-polarised): from 27 s (1 step) to 59 s (4 steps) on 16 vCPUs (AMD EPYC), summing to 3.5 min.", "r²SCAN finite-difference Γ-point phonons with their ground state, 3 runs (13 atoms, 600 k-points, spin-polarised): 17 to 22 min each on 16 vCPUs (AMD EPYC), summing to 60 min.", "Together these used 17 vCPU-hours."]}}